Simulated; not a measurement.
{"formula": "FrFe2Cl6", "space_group": "C2", "property": "magnetic ground state among collinear orders", "method": {"name": "r²SCAN+U+rVV10 (U = 2.5 eV on Fe)", "program": "dft", "known_error": "On oxides and halides with a U in our tests, it told rightly whether a magnet has a net moment or is an antiferromagnet in 158 of 184, missed measured ordered moments by 0.3 μB on average, and gave an order to 10 of 11 that really have none."}, "notes": ["The moments are spins alone, and a site's is that within a sphere whose radius is about 0.4 of its atom's shortest bond.", "A label such as Fe1 counts that element's sites, in the structure's order.", "The values with spin–orbit coupling rest on a further run, with no atom moved and the spins started along c. All the others leave it out.", "Nearly all the compounds of Fr from which the hull is built are copies of like elements' compounds, so a missing competing phase is likelier than usual.", "In our tests on five chlorides and bromides, the gap in r²SCAN with a U was up to 1.5 eV too narrow.", "With a U, an order of the d orbitals can distort a crystal far more than it really does."], "caution": "Some of these results are doubtful; see the notes after them.", "values": {"magnetic_order": "antiferromagnetic", "kind_of_order_is_decided_in_this_method": true, "net_moment_μB_per_formula_unit": 0.0, "site_moments_μB": {"Fe1": [3.87, -3.87], "Fe2": [3.4, -3.4], "Cl2": [0.17, -0.17], "Cl1": [0.06, -0.06], "Cl4": [0.05, -0.05], "Cl6": [0.15, -0.15], "Cl5": [0.1, -0.1], "Cl3": [0.1, -0.1]}, "with_spin_orbit": {"sizes_of_spin_moments_μB": {"Fe": {"from": 3.4, "to": 3.86}, "Cl": {"from": 0.05, "to": 0.17}}}, "without_it_on_the_same_k_points": {"sizes_of_spin_moments_μB": {"Fe": {"from": 3.4, "to": 3.87}, "Cl": {"from": 0.05, "to": 0.17}}}, "list_of_orders": [{"order": "spins opposed in all of the Fe1–Fe2 pairs at 3.68 Å, all at 3.88 Å, all of the Fe1–Fe1 pairs at 5.26 Å and all of the Fe1–Fe2 pairs at 5.80 Å", "energy_meV_per_magnetic_atom": -10.7}, {"order": "the ground state's order (spins opposed in all of the Fe1–Fe2 pairs at 3.68 Å, all at 3.88 Å, all of the Fe1–Fe1 pairs at 5.26 Å and none of the Fe1–Fe2 pairs at 5.80 Å)", "energy_meV_per_magnetic_atom": -10.4}, {"order": "spins opposed in none of the Fe1–Fe2 pairs at 3.68 Å, all at 3.88 Å, none of the Fe1–Fe1 pairs at 5.26 Å and all of the Fe1–Fe2 pairs at 5.80 Å", "energy_meV_per_magnetic_atom": -9.7}, {"order": "parallel spins", "energy_meV_per_magnetic_atom": 0}]}, "structure": {"cell": {"a": 13.019, "b": 14.987, "c": 6.152, "beta": 99.89}, "sites": [["Fr", "2a", 0, 0, 0], ["Fr", "2b", 0, 0.286, 0.5], ["Fe", "4c", 0.1853, 0.5736, 0.3915], ["Fe", "4c", 0.1944, 0.7238, 0.8787], ["Cl", "4c", 0.112, 0.8392, 0.7094], ["Cl", "4c", 0.1211, 0.4554, 0.2157], ["Cl", "4c", 0.1266, 0.6999, 0.2178], ["Cl", "4c", 0.1315, 0.2146, 0.0413], ["Cl", "4c", 0.1313, 0.5807, 0.719], ["Cl", "4c", 0.1431, 0.0729, 0.549]], "relaxed_in": "r²SCAN+U+rVV10 (U = 2.5 eV on Fe)", "starting_structure": "a guess, made by putting other elements into another crystal's structure, with its cell estimated from like compounds, by learned potentials and a fit to DFT's volumes"}, "ground_state": {"method": "r²SCAN+U+rVV10", "program": "dft", "energy_above_hull_meV_per_atom": 104}, "notes_on_the_results": {"notes": ["By their coarse meshes of k-points, the list's energies can be several meV off.", "The crystal's relaxation began in space group C2/c with 18 atoms in the primitive cell, and didn't keep that symmetry.", "Spins are opposed in all of the Fe1–Fe2 pairs at 3.73 Å and in all at 3.89 Å. The spins form (110) layers 1.4 to 4.6 Å apart, two up and two down.", "This is the lowest state found from 24 collinear starts. The list's distances and energies, per Fe, are from rougher runs with fewer k-points, on the structure relaxed from parallel spins. With the two compared states relaxed and with the full k-points, this state lies 12.9 meV per Fe below parallel spins. The order that is lowest in the list has no final run to set against this one, so the pattern of the opposed spins is in doubt. The list leaves out further states, from −9.6 up.", "The electrons with a U may settle in several states, and this is the lowest that a search found in this cell. The orbitals with a U have less symmetry than the starting structure, and the atoms were free to follow. A run that starts from free atoms' orbitals, with high parallel spins, ends instead in a metal. Before DFT's relaxation, which may have begun from a structure that a learned potential had relaxed, that lies 5 meV per atom above the lowest state that a search of the orbitals finds."]}}